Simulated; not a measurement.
{"formula": "CaEu2TeO6", "space_group": "R-3", "property": "effective masses", "method": {"name": "r²SCAN without spin–orbit coupling or phonons, as the bare bands' conductivity masses, averaged over each edge's carriers at 300 K", "program": "The DFT code and BoltzTraP2 26.3.1", "known_error": "We have no test on magnets or on bands as narrow as its holes', whose masses depend strongly on the functional, and whose real carriers often hop as small polarons."}, "notes": ["A carrier's mass is the harmonic mean over directions.", "The distance to the next band is the least at one k-point, among the states within 0.1 eV of the edge.", "A density-of-states mass is that of one band with both spins which would hold as many carriers.", "The moments are held in their order, which a real crystal may have lost at 300 K. Another order, even of nearly the same energy, can halve or double a heavy mass.", "Values are capped at 50 mₑ. A heavier mass is only rough, and the interpolation's noise can make it far too light.", "r²SCAN puts europium's filled 4f states too high, so the holes here may be theirs where a real crystal's aren't.", "Coordinates of k are in the reciprocal axes of the conventional cell.", "The remaining notes are on the crystal's structure and ground state.", "r²SCAN can make the volume of a compound of divalent Eu 5% too small.", "Going by its formulas, the lowest mixture of competing phases holds more trivalent Eu than the crystal does. r²SCAN binds that ion too weakly, and so puts the crystal too low against that mixture, by up to about 120 meV per atom.", "r²SCAN puts europium's filled 4f states too high, so the real gap may be much wider than r²SCAN's.", "With spin–orbit coupling a gap in r²SCAN is usually too narrow, so it needn't be nearer the real one than the gap without.", "r²SCAN can choose the wrong magnetic order, or give one to a crystal that really has none."], "caution": "Some of these results are doubtful; see the notes after them.", "values": {"electron_mass_mₑ": 0.58, "electron_masses_by_direction_mₑ": {"in the ab plane": 0.61, "along c": 0.53}, "electron_density_of_states_mass_mₑ": 0.35, "effective_density_of_conduction_states_at_300_K_per_cm3": 5.3e+18, "conduction_bottom_at": "Γ", "distance_to_the_next_conduction_band_of_its_spin_eV": 2.33, "distance_to_the_conduction_bottom_of_the_other_spin_eV": 0.15, "hole_mass_mₑ": "over 50", "hole_masses_by_direction_mₑ": {"in the ab plane": "over 50", "along c": "over 50"}, "hole_density_of_states_mass_mₑ": 31, "effective_density_of_valence_states_at_300_K_per_cm3": 4.2e+21, "valence_top_at": "zone-boundary point k = (0, 0, 1.5)", "distance_to_the_next_valence_band_of_its_spin_eV": 0.0, "distance_to_the_valence_top_of_the_other_spin_eV": "over 3"}, "structure": {"cell": {"a": 5.881, "c": 13.962}, "sites": [["Ca", "3a", 0, 0, 0], ["Eu", "6c", 0, 0, 0.2563], ["Te", "3b", 0, 0, 0.5], ["O", "18f", 0.0367, 0.4388, 0.2468]], "relaxed_in": "r²SCAN", "starting_structure": "a calculated one from the Open Quantum Materials Database"}, "ground_state": {"method": "r²SCAN", "program": "dft", "energy_above_hull_meV_per_atom": 108, "magnetic_order": "ferromagnetic", "kind_of_order_is_decided_in_this_method": false}, "notes_on_the_results": {"notes": ["Spin–orbit coupling, which is left out, takes much of r²SCAN's gap, so the real masses may be far from these, and even several times lighter.", "Holes, whose edge lies at the zone-boundary point k = (0, 0, 1.5): 91 mₑ in the ab plane and 120 along c, with a harmonic mean of 98. Their density-of-states mass, that of one band with both spins which would hold as many carriers as all their valleys do, is 30.6 mₑ. At the edge's own wavevector, the next band of its spin lies 0.02 eV lower. Among the states within 0.1 eV of the edge, that vertical distance falls to zero. The other spin's edge lies about 4.12 eV lower.", "HSE06 puts the valence top at Γ, so the holes' masses may differ from these.", "HSE06 puts the conduction bottom in the other spin, so the electrons' masses may differ from these.", "The gap of these bands, 0.13 eV, is well under HSE06's, 1.86, so their edges may be other states than the real ones, or have other shapes.", "A check of the slopes at some points suggests that the interpolation makes the holes about 12% too heavy.", "The remaining notes are on the crystal's structure and ground state.", "Another structure of this formula, one built by analogy with a form of Sr₂CaTeO₆, in space group P2_1/c, lies 11 meV per atom below the crystal.", "The magnetic order is undecided, since the lowest states are too close to rank with confidence.", "The gap depends on the order: in r²SCAN and on the same k-points, another state, with opposed spins and no net moment, has a gap that is 0.13 eV wider."]}, "run_times": {"this_property": ["r²SCAN single point with band energies, 6 runs (10 atoms, 400 k-points, spin-polarised): from 10 s (bands at 3 k-points) to 1.8 min (bands at 320 k-points) on 16 vCPUs, summing to 3.3 min.", "BoltzTraP2, band interpolation and Boltzmann transport (10 atoms, 16 bands, 217 irreducible k-points): 32 s on 4 vCPUs (AMD EPYC).", "Together these used 54 vCPU-minutes."]}}